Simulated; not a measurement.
{"formula": "Sr2Pt3AuGa4", "space_group": "P-4m2", "property": "optical response and colour of a metal", "method": {"name": "r²SCAN", "program": "dft", "known_error": "In our tests on 21 metals, its reflectance near 633 nm missed the measured one by 4 percentage points in the median, but by 19 to 28 in copper, TiN and AuAl₂, and in an earlier test by 38 in VN."}, "notes": ["The spectrum is that of independent particles, without local fields or spin–orbit coupling. The free electrons' damping isn't calculated, but taken as 0.1 eV. The transitions between bands are smeared by 0.1 eV, and their lifetimes, which would smooth peaks and dips, are left out.", "A reflectance is a flat surface's at normal incidence, and the colour is that of its mirror reflection in daylight. They and ε are means over polarisations. The film is free-standing and has that mean ε, and the sunlight is AM1.5G. The sphere is far smaller than the wavelength, and a value for a range is a mean over photon energy.", "The lowest plasmon is taken as the first energy at which ε₁ rises through zero with an ε₂ under 2, or under 5 if that zero is sharp. The strongest peak of energy loss can lie far higher. Over 8 eV ε₁ often grazes zero, so the plasmon can be many eV wide, and another zero could have counted. Its energy hasn't been tested against measurement."], "structure": {"cell": {"a": 4.476, "c": 10.086}, "sites": [["Sr", "2g", 0, 0.5, 0.2494], ["Pt", "1a", 0, 0, 0], ["Pt", "2g", 0, 0.5, 0.6243], ["Au", "1b", 0.5, 0.5, 0], ["Ga", "1c", 0.5, 0.5, 0.5], ["Ga", "1d", 0, 0, 0.5], ["Ga", "2g", 0, 0.5, 0.8729]], "relaxed_in": "r²SCAN", "starting_structure": "a calculated one from the Alexandria database"}, "values": {"unscreened_plasma_energy_of_free_electrons_eV": 4.71, "least_unscreened_plasma_energy_over_polarisations_eV": 3.34, "polarisation_of_plasmon_and_onset": "across c", "lowest_plasmon_eV": 12.24, "interband_onset_eV": null, "reflectance_percent": {"450 nm": 61, "550 nm": 65, "633 nm": 66, "650 nm": 65}, "permittivity_at_633_nm": {"ε1": -10, "ε2": 16}, "interband_ε2": {"0.5 eV": 85, "0.75 eV": 65, "1 eV": 39, "1.25 eV": 27, "1.5 eV": 19, "2 eV": 15, "3 eV": 5.8, "5 eV": 4.7}, "plasmonic_quality_−ε1/ε2_at_633_nm": 0.65, "colour_CIELAB": {"L*": 85, "a*": -2, "b*": 5, "C*": 5}, "sunlight_absorbed_by_an_opaque_piece_percent": 31, "daylight_through_a_10_nm_film_percent": 30, "width_of_hyperbolic_range_eV": 0.0, "absorption_of_a_small_sphere_in_water_um2_per_um3": {"400 to 700 nm": 27, "700 to 1350 nm": 4.7}, "mean_interband_ε2_from_800_to_2500_nm": 44}, "ground_state": {"method": "r²SCAN", "program": "dft", "energy_above_hull_meV_per_atom": 8, "magnetic_order": "none"}, "notes_on_the_results": {"notes": ["The free electrons' plasma energy is 4.71 eV (5.3 across c and 3.3 along c). The plasmon is given for light polarised across c, where the crystal conducts best. That polarisation's ε₁ first rises through zero at 4.65 eV, but with an ε₂ of 4.5 that is too damped to count as a plasmon. With such a loss a zero counts only if its width is under a fifth of its energy, and this one's width is more than that energy. The lowest zero that is sharp, or has little loss, is the plasmon at 12.24 eV.", "Up to 8 eV, the mean ε₂ of the transitions between bands has a local peak of 5.2 at 6.2 eV. For light polarised across c, the ε₂ of the transitions between bands is already over 1 at 0.3 eV, the lowest energy that is looked at, so no onset is given. A clear window, in which it stays under 1 just above the plasmon, is looked for only where the plasmon lies under 5 eV.", "At 633 nm, by axis, ε is −7.5 + 17i across c and −16 + 14i along c. Depending on the polarisation, it reflects 61% across c and 75% along c, a contrast of 14 points.", "Between 0.5 and 5 eV, a small sphere of it in water absorbs with its most prominent peak at 4.12 eV, where its cross-section for each volume is 75 μm² per μm³ and ε is −1.5 + 4.8i for the polarisation that absorbs most. The sphere's plasmon needs ε₁ near −3.5 and a small ε₂.", "From 4.24 eV to 4.65 eV, ε₁ is negative for one polarisation and positive for another, and that is the widest of several such stretches. But to count as hyperbolic it has to be larger in size than ε₂ in both, and no such range is 0.05 eV wide. Within that stretch it comes nearest at 4.37 eV, where ε is −0.53 + 4.5i across c and 0.50 + 4.0i along c."]}, "run_times": {"this_property": ["r²SCAN single point with independent-particle optics (10 atoms, 294 k-points, 147-point k-mesh for the optics, 161 bands, k·p interpolation between the k-points): 2.0 min on 4 vCPUs (AMD EPYC)."]}}